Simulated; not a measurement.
{"formula": "CsK2VF6", "space_group": "P2_1/c", "property": "electric field gradients and quadrupole couplings", "method": {"name": "r²SCAN+U (U = 1 eV on V)", "program": "dft", "known_error": "In our tests on 74 crystals, none a known magnet or with a U, 83 quadrupole couplings lay typically 10% from the measured ones, but small ones can be far off, and in four salts with nearly degenerate d orbitals Fe's Mössbauer splittings were mostly 1.6 to 3 times too large."}, "notes": ["The gradients are for atoms at rest. Vzz is the tensor's principal value of largest size. A coupling is the size of eQVzz/h, for the isotope's tabulated quadrupole moment Q (Stone, IAEA, INDC(NDS)-0833, 2021). A site's number counts its element's sites in the structure's order.", "The gradients are those of the magnetic state, whose order, uneven filling of the orbitals or slight distortion can give a site a gradient or an asymmetry that the structure's symmetry forbids. Where it makes a site's atoms differ, the largest is given. An NQR line leaves out the hyperfine field of that order, which would split it.", "The remaining notes are on the crystal's structure and ground state.", "In our tests on five chlorides and bromides, the gap in r²SCAN with a U was up to 1.5 eV too narrow. We have tested no fluoride, whose gap may be several eV too narrow.", "r²SCAN+U can choose the wrong magnetic order, or give one to a crystal that really has none."], "caution": "Some of these results are doubtful; see the notes after them.", "structure": {"cell": {"a": 6.198, "b": 6.779, "c": 10.615, "beta": 124.31}, "sites": [["Cs", "2a", 0, 0, 0], ["K", "4e", 0.218, 0.0279, 0.7274], ["V", "2d", 0.5, 0, 0.5], ["F", "4e", 0.2159, 0.1479, 0.4823], ["F", "4e", 0.2467, 0.7101, 0.8784], ["F", "4e", 0.4355, 0.1245, 0.3155]], "relaxed_in": "r²SCAN+U (U = 1 eV on V)", "starting_structure": "a calculated one from the Alexandria database"}, "values": {"sites": {"Cs": {"Vzz_1e21_V_per_m2": -13.0, "asymmetry": 0.64, "isotope": "133Cs", "quadrupole_coupling_size_MHz": 1.08, "highest_NQR_line_MHz": 0.221}, "K": {"Vzz_1e21_V_per_m2": 1.79, "asymmetry": 0.93, "isotope": "39K", "quadrupole_coupling_size_MHz": 2.61, "highest_NQR_line_MHz": 1.48}, "V": {"Vzz_1e21_V_per_m2": 8.64, "asymmetry": 0.14, "Vzz_axis": "at 57° to its shortest bond (to F)", "isotope": "51V", "quadrupole_coupling_size_MHz": 10.9, "highest_NQR_line_MHz": 2.32}, "F1": {"Vzz_1e21_V_per_m2": 5.17, "asymmetry": 0.31}, "F2": {"Vzz_1e21_V_per_m2": 5.48, "asymmetry": 0.21}, "F3": {"Vzz_1e21_V_per_m2": 5.31, "asymmetry": 0.37}}}, "ground_state": {"method": "r²SCAN+U", "program": "dft", "energy_above_hull_meV_per_atom": 46, "magnetic_order": "ferromagnetic", "kind_of_order_is_decided_in_this_method": false}, "notes_on_the_results": {"notes": ["Among the atoms of V, Vzz lies along 2 different directions.", "By Löwdin's projections, V's d orbitals hold 3.08 electrons, and dxy + dx²−y² − (dxz + dyz)/2 − dz² is +0.54, with z along the axis of Vzz. These counts move charge from anions to cations, so they compare only between sites with like neighbours, and to about 0.03 electron. A positive imbalance makes Vzz more positive, but uneven p orbitals, which aren't counted, often outweigh it.", "Where the asymmetry is near 1, Vzz's sign and axis say little.", "The remaining notes are on the crystal's structure and ground state.", "The magnetic order is undecided, since the lowest states are too close to rank with confidence.", "The electrons with a U may settle in several states, and this is the lowest that a search found in this cell."]}, "run_times": {"this_property": ["r²SCAN+U single point with electric field gradients (20 atoms, 120 k-points, spin-polarised): 84 s on 16 vCPUs (Intel Xeon).", "r²SCAN+U single point (20 atoms, 120 k-points, spin-polarised): 34 s on 16 vCPUs (Intel Xeon).", "Together these used 31 vCPU-minutes."]}}